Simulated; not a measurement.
{"formula": "Pd5ZnAl2", "space_group": "Pbam", "property": "optical response and colour of a metal", "method": {"name": "r²SCAN", "program": "dft", "known_error": "In our tests on 21 metals, its reflectance near 633 nm missed the measured one by 4 percentage points in the median, but by 19 to 28 in copper, TiN and AuAl₂, and in an earlier test by 38 in VN."}, "notes": ["The spectrum is that of independent particles, without local fields or spin–orbit coupling. The free electrons' damping isn't calculated, but taken as 0.1 eV. The transitions between bands are smeared by 0.1 eV, and their lifetimes, which would smooth peaks and dips, are left out.", "A reflectance is a flat surface's at normal incidence, and the colour is that of its mirror reflection in daylight. They and ε are means over polarisations. The film is free-standing and has that mean ε, and the sunlight is AM1.5G. The sphere is far smaller than the wavelength, and a value for a range is a mean over photon energy.", "The lowest plasmon is taken as the first energy at which ε₁ rises through zero with an ε₂ under 2, or under 5 if that zero is sharp. The strongest peak of energy loss can lie far higher. Over 8 eV ε₁ often grazes zero, so the plasmon can be many eV wide, and another zero could have counted. Its energy hasn't been tested against measurement."], "structure": {"cell": {"a": 5.377, "b": 10.515, "c": 4.027}, "sites": [["Pd", "2a", 0, 0, 0], ["Pd", "4g", 0.0907, 0.2638, 0], ["Pd", "4h", 0.1941, 0.6099, 0.5], ["Zn", "2c", 0, 0.5, 0], ["Al", "4h", 0.1719, 0.86, 0.5]], "relaxed_in": "r²SCAN", "starting_structure": "a calculated one from the Alexandria database"}, "values": {"unscreened_plasma_energy_of_free_electrons_eV": 3.92, "least_unscreened_plasma_energy_over_polarisations_eV": 3.52, "polarisation_of_plasmon_and_onset": "along b", "lowest_plasmon_eV": 15.15, "interband_onset_eV": null, "reflectance_percent": {"450 nm": 56, "550 nm": 64, "633 nm": 67, "650 nm": 67}, "permittivity_at_633_nm": {"ε1": -12, "ε2": 23}, "interband_ε2": {"0.5 eV": 34, "0.75 eV": 47, "1 eV": 54, "1.25 eV": 44, "1.5 eV": 35, "2 eV": 21, "3 eV": 9.6, "5 eV": 5.7}, "plasmonic_quality_−ε1/ε2_at_633_nm": 0.52, "colour_CIELAB": {"L*": 84, "a*": 0, "b*": 7, "C*": 7}, "sunlight_absorbed_by_an_opaque_piece_percent": 36, "daylight_through_a_10_nm_film_percent": 24, "width_of_hyperbolic_range_eV": 0.0, "absorption_of_a_small_sphere_in_water_um2_per_um3": {"400 to 700 nm": 19, "700 to 1350 nm": 3.6}, "mean_interband_ε2_from_800_to_2500_nm": 44}, "ground_state": {"method": "r²SCAN", "program": "dft", "energy_above_hull_meV_per_atom": 21, "magnetic_order": "none"}, "notes_on_the_results": {"notes": ["The free electrons' plasma energy is 3.92 eV (3.5 along a, 4.5 along b and 3.7 along c). The plasmon is given for light polarised along b, where the crystal conducts best. That polarisation's ε₁ first rises through zero at 0.66 eV, but with an ε₂ of 43 that is too damped to count as a plasmon. The lowest zero that is sharp, or has little loss, is the plasmon at 15.15 eV.", "Up to 8 eV, the mean ε₂ of the transitions between bands has a local peak of 56 at 0.9 eV. For light polarised along b, the ε₂ of the transitions between bands is already over 1 at 0.3 eV, the lowest energy that is looked at, so no onset is given. A clear window, in which it stays under 1 just above the plasmon, is looked for only where the plasmon lies under 5 eV.", "At 633 nm, depending on the polarisation, it reflects 66% along a, 72% along b and 63% along c, a contrast of 8 points by the unrounded values.", "The absorption of a small sphere of it in water has no strong, clear peak between 0.5 and 5 eV, but rises to 66 μm² per μm³ by 5 eV. The sphere's plasmon needs ε₁ near −3.5 and a small ε₂.", "From 0.92 eV to 1.18 eV, ε₁ is negative for one polarisation and positive for another, and that is the widest of several such stretches. But to count as hyperbolic it has to be larger in size than ε₂ in both, and no such range is 0.05 eV wide. Within that stretch it comes nearest at 1.04 eV, where ε is −6.9 + 50i along a, 2.5 + 55i along b and 8.0 + 55i along c."]}, "run_times": {"this_property": ["r²SCAN single point with independent-particle optics (16 atoms, 252 k-points, 126-point k-mesh for the optics, 231 bands, k·p interpolation between the k-points): 5.1 min on 4 vCPUs (Intel Xeon)."]}}